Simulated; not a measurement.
{"formula": "Sc6CuAg5", "space_group": "Immm", "property": "plasma frequency and Fermi velocity", "method": {"name": "r²SCAN", "program": "The DFT code and BoltzTraP2 26.3.1", "known_error": "In our tests on 28 metals, its plasma frequencies missed the measured ones by 13% in the median and were mostly too high, most of all in the magnets Fe and FeSn, at 1.7 and 2.6 times the measured."}, "notes": ["BoltzTraP2 interpolated the bands from 8410 irreducible k-points. The sums over the Fermi surface are at 300 K, without spin–orbit coupling. The plasma frequency is Drude's, unscreened. All electrons are taken to have one mean free path λ, which isn't calculated. Correlations that make electrons heavier are left out."], "values": {"plasma_frequency_eV": 4.73, "rms_fermi_velocity_1e5_m_per_s": 4.95, "resistivity_times_mean_free_path_1e-16_ohm_m2": 11.4, "lowest_plasma_frequency_eV": 4.6, "highest_plasma_frequency_eV": 4.91, "resistivity_times_mean_free_path_along_best_axis_1e-16_ohm_m2": 10.6, "resistivity_times_mean_free_path_along_worst_axis_1e-16_ohm_m2": 11.9}, "structure": {"cell": {"a": 4.781, "b": 6.797, "c": 14.352}, "sites": [["Sc", "4g", 0, 0.2396, 0], ["Sc", "8l", 0, 0.2554, 0.3377], ["Cu", "2b", 0, 0.5, 0.5], ["Ag", "2c", 0.5, 0.5, 0], ["Ag", "4i", 0, 0, 0.1716], ["Ag", "4j", 0.5, 0, 0.3325]], "relaxed_in": "r²SCAN", "starting_structure": "a calculated one from the Alexandria database"}, "ground_state": {"method": "r²SCAN", "program": "dft", "energy_above_hull_meV_per_atom": 8, "magnetic_order": "none"}, "notes_on_the_results": {"notes": ["The plasma frequency is 4.91 eV along b, 4.67 along c and 4.60 along a, with a root mean square of 4.73. On their own k-mesh, these sums have 0.68 states per eV and atom at the Fermi level.", "The resistivity times λ is 10.6 × 10⁻¹⁶ Ω m² along b, 11.7 along c and 11.9 along a, with a harmonic mean of 11.4."]}, "run_times": {"this_property": ["r²SCAN single point with band energies, 21 runs (12 atoms, 192 k-points): from 11 s (bands at 159 k-points) to 48 s (bands at 980 k-points) on 16 vCPUs, summing to 12 min.", "BoltzTraP2, band interpolation and Boltzmann transport, 5 runs (12 atoms): from 3 s (9 bands, 65 irreducible k-points) to 52 s (10 bands, 2,800 irreducible k-points) on 4 vCPUs (AMD EPYC), summing to 74 s.", "BoltzTraP2, band interpolation and Boltzmann transport (12 atoms, 10 bands, 8,410 irreducible k-points): 5.6 min on 32 vCPUs (AMD EPYC).", "Together these used 6.3 vCPU-hours."]}}